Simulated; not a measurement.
{"formula": "Ca2InBiN", "space_group": "P4/mmm", "property": "relaxed structure and formation energy", "method": {"name": "r²SCAN", "program": "our DFT code", "known_error": "On compounds other than oxides and halides in our tests, it missed measured formation enthalpies by 0.06 eV per atom and volumes by 1.6% on average. Its competing phases and elements may have used any of our builds. Put on one zero, their energies agreed within 0.13 meV per atom in nine of ten, but about one magnetic run in fifty ended in another state."}, "notes": ["A learned potential took the relaxation's first steps, and DFT finished it. No distortion of lower symmetry was looked for, except any that an order of spins or orbitals brings, so the crystal may be unstable against one.", "The values with spin–orbit coupling rest on a further run, with no atom moved. All the others leave it out. In our tests on six compounds, our DFT code and VASP differed by 0.01 eV per atom on average in the coupling's effect on the formation energy.", "The hull is built from a list of measured and predicted phases of these elements, in the same method. Most of those were relaxed by a learned potential and then loosely by DFT, which in a few left the potential's cell as it was.", "Without spin–orbit coupling, which lowers free atoms of Tl, Pb, Bi and Po, the cohesive energy is too high.", "The states at the Fermi level are averaged over about 0.1 eV.", "Our list of phases has no other structure of this formula, so none was compared."], "structure": {"cell": {"a": 4.934, "c": 4.683}, "sites": [["Ca", "2e", 0, 0.5, 0.5], ["In", "1a", 0, 0, 0], ["Bi", "1c", 0.5, 0.5, 0], ["N", "1b", 0, 0, 0.5]], "relaxed_in": "r²SCAN", "before_relaxation": {"source": "a calculated one from the Alexandria database", "space_group": "P4/mmm", "cell": {"a": 4.951, "c": 4.715}, "sites": [["Ca", "2e", 0, 0.5, 0.5], ["In", "1a", 0, 0, 0], ["Bi", "1c", 0.5, 0.5, 0], ["N", "1b", 0, 0, 0.5]]}}, "values": {"formation_energy_eV_per_atom": -0.773, "energy_above_hull_meV_per_atom": 90, "cohesive_energy_eV_per_atom": 3.5, "band_gap_eV": 0.0, "states_at_fermi_level_per_eV_per_atom": 0.16, "unenhanced_sommerfeld_coefficient_mJ_per_K2_per_mol_of_atoms": 0.38, "density_g_per_cm3": 6.09, "volume_Å3_per_atom": 22.8, "magnetic_order": "none", "formation_energy_with_spin_orbit_eV_per_atom": -0.758, "band_gap_with_spin_orbit_eV": 0.0, "states_at_fermi_level_with_spin_orbit_per_eV_per_atom": 0.18, "dimensions_of_bonding": 3, "is_polar": false, "nearest_neighbours_Å": {"In–N": 2.34, "Ca–N": 2.47, "Ca–Bi": 3.4}, "neighbours": {"Ca": "2 N at 2.47 Å (180° apart), 4 In at 3.40 Å and 4 Bi at 3.40 Å", "In": "2 N at 2.34 Å (180° apart), 8 Ca at 3.40 Å and 4 Bi at 3.49 Å", "Bi": "8 Ca at 3.40 Å and 4 In at 3.49 Å [cuboctahedron]", "N": "2 In at 2.34 Å and 4 Ca at 2.47 Å [NIn₂Ca₄ octahedron]"}, "shortest_distances_of_other_pairs_Å": {"Ca–Ca": 3.49}, "lowest_mixture_of_other_formulas": [{"formula": "Ca3BiN", "space_group": "Pm-3m", "share_of_atoms": 0.375, "formation_energy_eV_per_atom": -1.217, "structure_is_from": "the Materials Project"}, {"formula": "CaIn2N2", "space_group": "R-3m", "share_of_atoms": 0.312, "formation_energy_eV_per_atom": -0.572, "structure_is_from": "our own calculations"}, {"formula": "Ca5In2Bi6", "space_group": "Pbam", "share_of_atoms": 0.163, "formation_energy_eV_per_atom": -0.779, "structure_is_by_analogy": true}, {"formula": "CaInBi", "space_group": "Cmcm", "share_of_atoms": 0.15, "formation_energy_eV_per_atom": -0.675, "structure_is_by_analogy": true}], "energy_above_that_mixture_meV_per_atom": 90}, "notes_on_the_results": {"notes": ["The formation energy is relative to fcc Ca, tetragonal In, rhombohedral Bi and N₂ molecules.", "No moments survive from a start with parallel spins."]}, "run_times": {"relaxation_and_ground_state": ["The learned potential PET-MAD, first guess at the structure, which DFT may not use (5 atoms): 9 s on 4 vCPUs (Intel Xeon).", "Our DFT code, r²SCAN single point, 4 runs (5 atoms): from 6 s (250 k-points, light settings) to 12 s (768 k-points) on 4 vCPUs (AMD EPYC), summing to 36 s.", "Our DFT code, r²SCAN relaxation (5 atoms, 320 k-points, 4 steps): 11 s on 4 vCPUs (AMD EPYC).", "Our DFT code, r²SCAN single point with band energies (5 atoms, 384 k-points, bands at 193 k-points): 13 s on 4 vCPUs (AMD EPYC).", "Our DFT code, r²SCAN single point with density of states (5 atoms, 250 k-points, 2,000-point k-mesh for the density of states): 11 s on 4 vCPUs (AMD EPYC).", "Our DFT code, r²SCAN+SOC single point with density of states (5 atoms, 250 k-points, 2,000-point k-mesh for the density of states): 21 s on 16 vCPUs (AMD EPYC).", "Together these used 11 vCPU-minutes."]}}